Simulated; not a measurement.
{"formula": "Sr2ZrSnO6", "space_group": "P2_1/c", "property": "phonon spectrum", "method": {"name": "harmonic phonons by finite displacements in r²SCAN", "program": "The DFT code for the forces and phonopy 4.13 for the interpolation, with our own scripts for the force constants and sums", "known_error": "In our tests of r²SCAN on insulators without moments, the highest optical frequency at Γ, without any longitudinal shift, was typically 1.3% from the measured one (91 crystals) and the entropy at 298 K 1.2% (62), with nine in ten within about 6 and 4%, but one soft polar mode was 30% too low."}, "notes": ["The force constants are from frozen waves at 8 distinct wavevectors, on a superlattice that is at least 11 Å across.", "The LO–TO splitting is from Born charges and ε∞ found by perturbation theory with r²SCAN.", "The sums over the modes are given whether or not the crystal survives to each temperature, and leave out anharmonicity and thermal expansion.", "An instability between the calculated wavevectors could be missed, as could a weak one to a uniform strain.", "The Debye temperature is that of a Debye spectrum with the same mean frequency, and can lie far from the usual one, which rests on the sound waves.", "The dispersion's lines are in the reciprocal axes of the conventional cell, and run from Γ up to the wave that doubles the primitive cell. A point with * is interpolated, which is least sure for the lowest branches, and can make a real mode imaginary. At ζ = 0 the longitudinal modes have their shift for that direction.", "Wavevectors q are in the reciprocal axes of the conventional cell.", "The values leave out spin–orbit coupling.", "The remaining notes are on the crystal's structure and ground state.", "The gap in r²SCAN is typically 20 to 30% too narrow, by our tests."], "structure": {"cell": {"a": 5.761, "b": 5.783, "c": 9.977, "beta": 125.22}, "sites": [["Sr", "4e", 0.2561, 0.026, 0.7504], ["Zr", "2a", 0, 0, 0], ["Sn", "2d", 0.5, 0, 0.5], ["O", "4e", 0.1842, 0.014, 0.2517], ["O", "4e", 0.256, 0.7172, 0.0357], ["O", "4e", 0.3188, 0.22, 0.0352]], "relaxed_in": "r²SCAN", "starting_structure": "a calculated one from the Alexandria database"}, "values": {"has_imaginary_modes": false, "highest_frequency_cm-1": 777, "optical_frequencies_at_gamma_cm-1": [91, 96, 99, 109, 110, 116, 121, 123, 130, 131, 132, 140, 141, 144, 153, 157, 162, 168, 210, 217, 232, 236, 236, 244, 247, 263, 264, 269, 271, 273, 276, 291, 305, 311, 317, 319, 322, 325, 364, 382, 387, 399, 406, 435, 457, 542, 543, 547, 572, 573, 581, 585, 586, 594, 714, 756, 777], "frequencies_at_zone_boundary_cm-1": {"q = (0, 0, 1/2)": [69, 69, 71, 71, 107, 107, 110, 110, 119, 119, 122, 122, 127, 127, 149, 149, 162, 162, 172, 172, 181, 181, 224, 224, 241, 241, 246, 246, 259, 259, 266, 266, 284, 284, 301, 301, 314, 314, 318, 318, 376, 376, 395, 395, 418, 418, 439, 439, 544, 544, 554, 554, 577, 577, 590, 590, 721, 721, 770, 770], "q = (1/2, 1/2, 1/2)": [76, 76, 94, 94, 95, 95, 110, 110, 113, 113, 129, 129, 136, 136, 138, 138, 157, 157, 184, 184, 210, 210, 220, 220, 238, 238, 260, 260, 263, 263, 280, 280, 285, 285, 316, 316, 318, 318, 323, 323, 368, 368, 371, 371, 435, 435, 459, 459, 546, 546, 571, 571, 581, 581, 581, 581, 715, 715, 756, 756], "q = (1/2, 0, 0)": [78, 86, 87, 90, 96, 96, 101, 107, 108, 114, 114, 124, 143, 146, 165, 169, 174, 179, 185, 191, 200, 200, 211, 214, 221, 223, 230, 232, 267, 270, 272, 276, 281, 289, 298, 306, 332, 333, 333, 336, 356, 358, 362, 363, 442, 444, 447, 450, 500, 504, 507, 509, 600, 603, 604, 610, 740, 742, 768, 768], "q = (1/2, 0, 1/2)": [81, 81, 90, 90, 99, 99, 107, 107, 111, 111, 131, 131, 135, 135, 154, 154, 173, 173, 183, 183, 194, 194, 201, 201, 229, 229, 252, 252, 255, 255, 274, 274, 299, 299, 307, 307, 315, 315, 335, 335, 359, 359, 367, 367, 440, 440, 454, 454, 502, 502, 552, 552, 580, 580, 603, 603, 734, 734, 766, 766], "q = (0, 1/2, 1/2)": [83, 83, 91, 91, 95, 95, 102, 102, 113, 113, 124, 124, 162, 162, 164, 164, 183, 183, 186, 186, 205, 205, 222, 222, 240, 240, 240, 240, 263, 263, 263, 263, 278, 278, 295, 295, 344, 344, 345, 345, 362, 362, 365, 365, 428, 428, 432, 432, 504, 504, 512, 512, 605, 605, 609, 609, 740, 740, 767, 767], "q = (0, 1/2, 0)": [90, 90, 93, 93, 99, 99, 105, 105, 112, 112, 129, 129, 140, 140, 173, 173, 175, 175, 181, 181, 186, 186, 232, 232, 234, 234, 246, 246, 269, 269, 282, 282, 287, 287, 298, 298, 304, 304, 342, 342, 366, 366, 380, 380, 419, 419, 441, 441, 511, 511, 552, 552, 579, 579, 609, 609, 733, 733, 764, 764], "q = (1/2, 1/2, 0)": [92, 92, 95, 95, 100, 100, 100, 100, 114, 114, 119, 119, 146, 146, 148, 148, 185, 185, 188, 188, 197, 197, 206, 206, 242, 242, 247, 247, 275, 275, 277, 277, 307, 307, 309, 309, 328, 328, 329, 329, 354, 354, 357, 357, 446, 446, 449, 449, 519, 519, 575, 575, 577, 577, 590, 590, 731, 731, 753, 753]}, "dispersion_cm-1": {"(ζ, 0, 0)": {"ζ = 0": [0, 0, 0, 91, 96, 100, 109, 110, 116, 123, 123, 130, 131, 132, 140, 144, 145, 157, 162, 165, 168, 210, 219, 232, 236, 236, 247, 263, 264, 268, 269, 271, 276, 289, 291, 305, 311, 318, 322, 324, 364, 383, 387, 399, 406, 435, 443, 457, 542, 543, 547, 572, 573, 581, 585, 589, 714, 728, 756, 777], "ζ = 1/4*": [61, 63, 90, 90, 101, 104, 105, 110, 117, 120, 125, 125, 137, 141, 146, 151, 154, 157, 166, 176, 185, 195, 205, 225, 232, 242, 249, 254, 257, 267, 276, 282, 283, 292, 299, 303, 310, 313, 327, 333, 356, 366, 377, 391, 421, 441, 450, 451, 518, 520, 530, 540, 591, 593, 593, 598, 732, 733, 758, 775], "ζ = 1/2": [78, 86, 87, 90, 96, 96, 101, 107, 108, 114, 114, 124, 143, 146, 165, 169, 174, 179, 185, 191, 200, 200, 211, 214, 221, 223, 230, 232, 267, 270, 272, 276, 281, 289, 298, 306, 332, 333, 333, 336, 356, 358, 362, 363, 442, 444, 447, 450, 500, 504, 507, 509, 600, 603, 604, 610, 740, 742, 768, 768]}, "(0, ζ, 0)": {"ζ = 0": [0, 0, 0, 91, 96, 99, 110, 113, 116, 121, 123, 131, 131, 132, 141, 144, 153, 157, 161, 162, 168, 212, 217, 232, 236, 244, 244, 247, 264, 266, 270, 271, 273, 291, 305, 311, 317, 319, 322, 325, 364, 382, 387, 399, 406, 414, 435, 460, 542, 543, 547, 573, 573, 585, 586, 594, 714, 724, 756, 777], "ζ = 1/4*": [54, 55, 82, 92, 100, 101, 111, 112, 112, 118, 122, 129, 137, 142, 150, 153, 156, 161, 167, 173, 183, 205, 212, 236, 238, 242, 252, 255, 262, 267, 274, 278, 279, 290, 294, 305, 305, 321, 326, 346, 353, 370, 392, 399, 399, 419, 438, 453, 525, 526, 545, 565, 575, 584, 599, 604, 727, 727, 754, 775], "ζ = 1/2": [90, 90, 93, 93, 99, 99, 105, 105, 112, 112, 129, 129, 140, 140, 173, 173, 175, 175, 181, 181, 186, 186, 232, 232, 234, 234, 246, 246, 269, 269, 282, 282, 287, 287, 298, 298, 304, 304, 342, 342, 366, 366, 380, 380, 419, 419, 441, 441, 511, 511, 552, 552, 579, 579, 609, 609, 733, 733, 764, 764]}, "(0, 0, ζ)": {"ζ = 0": [0, 0, 0, 91, 96, 99, 109, 110, 116, 123, 126, 130, 131, 132, 140, 144, 153, 157, 159, 162, 168, 210, 219, 232, 236, 236, 245, 261, 263, 269, 271, 272, 276, 291, 293, 305, 311, 319, 322, 325, 364, 383, 387, 399, 406, 430, 435, 457, 542, 543, 547, 572, 573, 581, 585, 594, 714, 726, 756, 777], "ζ = 1/4*": [38, 39, 69, 86, 92, 103, 107, 107, 111, 123, 125, 125, 129, 142, 144, 146, 152, 159, 165, 168, 179, 204, 204, 236, 238, 238, 242, 261, 261, 266, 269, 270, 274, 291, 296, 305, 313, 314, 320, 322, 368, 384, 386, 403, 405, 430, 432, 451, 543, 545, 546, 566, 574, 580, 586, 593, 717, 725, 761, 776], "ζ = 1/2": [69, 69, 71, 71, 107, 107, 110, 110, 119, 119, 122, 122, 127, 127, 149, 149, 162, 162, 172, 172, 181, 181, 224, 224, 241, 241, 246, 246, 259, 259, 266, 266, 284, 284, 301, 301, 314, 314, 318, 318, 376, 376, 395, 395, 418, 418, 439, 439, 544, 544, 554, 554, 577, 577, 590, 590, 721, 721, 770, 770]}}, "density_of_states": {"bin_width_cm-1": 40, "percent_of_modes": [0, 2, 15, 9, 10, 7, 9, 10, 6, 5, 3, 4, 2, 4, 6, 2, 0, 0, 4, 2]}, "mean_frequency_cm-1": 310, "mean_frequency_by_element_cm-1": {"Sr": 129, "Zr": 240, "Sn": 223, "O": 396}, "debye_temperature_of_the_mean_frequency_K": 594, "widest_gap_cm-1": 104, "branch_groups": [{"branches": 48, "range_cm-1": [0, 460], "kinetic_energy_percent": {"O": 51, "Sr": 25, "Sn": 12, "Zr": 12}}, {"branches": 8, "range_cm-1": [500, 610], "kinetic_energy_percent": {"O": 98}}, {"branches": 2, "range_cm-1": [714, 742], "kinetic_energy_percent": {"O": 95}}, {"branches": 2, "range_cm-1": [752, 777], "kinetic_energy_percent": {"O": 98}}], "zero_point_energy_meV_per_atom": 57.6, "vibrational_free_energy_meV_per_atom": {"50 K": 57, "100 K": 56, "200 K": 45, "298 K": 25, "600 K": -72, "1000 K": -256}, "vibrational_entropy_J_per_K_mol_atoms": {"50 K": 1.5, "100 K": 5.9, "200 K": 15.1, "298 K": 22.5, "600 K": 38.0, "1000 K": 50.2}, "isochoric_heat_capacity_J_per_K_mol_atoms": {"50 K": 3.6, "100 K": 9.6, "200 K": 16.8, "298 K": 20.2, "600 K": 23.5, "1000 K": 24.4}, "isochoric_specific_heat_at_298_K_J_per_g_K": 0.42, "mean_on_site_force_constant_N_per_m": {"Sr": 105, "Zr": 375, "Sn": 435, "O": 180}, "rms_displacement_along_one_axis_at_298_K_Å": {"Sr": 0.085, "Zr": 0.056, "Sn": 0.052, "O": 0.087}, "rms_displacement_along_one_axis_at_0_K_Å": {"Sr": 0.041, "Zr": 0.031, "Sn": 0.028, "O": 0.059}, "rms_displacement_by_axis_at_298_K_Å": {"Sr": {"a": 0.082, "b": 0.088, "c": 0.083}, "Zr": {"a": 0.056, "b": 0.056, "c": 0.056}, "Sn": {"a": 0.052, "b": 0.052, "c": 0.052}, "O": {"a": 0.085, "b": 0.09, "c": 0.086}}}, "ground_state": {"method": "r²SCAN", "program": "dft", "energy_above_hull_meV_per_atom": 0, "magnetic_order": "none"}, "notes_on_the_results": {"notes": ["The optical frequencies at Γ are without the shift of the longitudinal modes, which takes none above the highest.", "The zone's boundary is listed only where a wave doubles the cell. The softest mode there has 53% of its kinetic energy on Sr, 17% on Sn, 15% on Zr and 14% on O, and moves the atoms mostly along b. Sr moves furthest."]}, "run_times": {"this_property": ["r²SCAN single point, 37 runs (20 atoms, 32 k-points): 16 to 29 s each on 4 vCPUs (AMD EPYC), summing to 14 min.", "r²SCAN single point, 108 runs (40 atoms, 16 k-points): 12 to 20 s each on 16 vCPUs, summing to 29 min.", "r²SCAN DFPT permittivity and Born charges with their ground state (20 atoms, 36 k-points, further k-points of its own for the field's response): 21 s on 16 vCPUs (AMD EPYC).", "phonopy, phonon spectrum and thermal properties from given force constants (20 atoms): 7 s on 4 vCPUs (AMD EPYC).", "phonopy, phonon density of states from given force constants (20 atoms): 4 s on 4 vCPUs (AMD EPYC).", "phonopy, phonon dispersion from given force constants (20 atoms): 2 s on 4 vCPUs (AMD EPYC).", "Together these used 8.7 vCPU-hours."]}}